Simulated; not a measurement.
{"formula": "AgMg2InTe4", "space_group": "I-42m", "property": "Pockels effect", "method": {"name": "r²SCAN perturbation theory for χ⁽²⁾, the Raman tensors and the Born charges, and r²SCAN+rVV10 finite displacements for the vibrations at Γ, in a clamped cell at 0 K and at low optical frequency", "program": "The DFT code, with our own scripts for combining those by Veithen, Gonze and Ghosez's formula", "known_error": "In our tests on ten bulk crystals with gaps over 1.5 eV in r²SCAN, a main entry was typically 16% from the measured one and 0.6 to 1.3 times it, but three or four times off against films of AlN and GaN, and other entries were rougher."}, "notes": ["r is in Voigt's notation, with x, y and z along a, b and c. Symmetry gives the entries that aren't listed, and all change sign in the inverted crystal.", "Each largest value is over all polarisations of the light and directions of the field. The field's sense, which isn't given, is the one that makes r positive, and its parts' signs follow that.", "A field E changes the refractive index n by −n³rE/2.", "The values leave out spin–orbit coupling.", "The remaining notes are on the crystal's structure and ground state.", "r²SCAN+rVV10 puts Cu's and Ag's filled d levels too high, so such a compound's gap is typically 0.6 to 1.1 eV too narrow, and can close.", "With spin–orbit coupling a gap in r²SCAN+rVV10 is usually too narrow, so it needn't be nearer the real one than the gap without."], "values": {"largest_r_pm_per_V": 4.63, "largest_n3r_pm_per_V": 80.1, "largest_n3r_over_the_permittivity_along_the_field_pm_per_V": 8.93, "of_the_largest_r": {"light_polarised": "at θ = 61° from z and φ = 45° from x", "field": "at θ = 43° from z and φ = 45° from x", "electrons_part_pm_per_V": 3.88, "ions_part_pm_per_V": 0.75, "clamped_permittivity_along_the_field": 8.97, "vibrations_that_give_most": [{"frequency_cm-1": 121, "part_pm_per_V": 0.79, "kinetic_energy": "46% on Te, 43% on Ag and 11% on In"}, {"frequency_cm-1": 169, "part_pm_per_V": -0.33, "kinetic_energy": "50% on Te and 49% on In"}]}, "r_pm_per_V": {"r63": -4.4, "r41": -3.74}, "electrons_parts_pm_per_V": {"r63": -3.35, "r41": -3.45}, "ions_parts_pm_per_V": {"r63": -1.05, "r41": -0.29}, "refractive_indices_for_light_polarised": {"across c": 2.595, "along c": 2.558}}, "structure": {"cell": {"a": 6.484, "c": 12.718}, "sites": [["Ag", "2a", 0, 0, 0], ["Mg", "4d", 0, 0.5, 0.25], ["In", "2b", 0, 0, 0.5], ["Te", "8i", 0.2496, 0.2496, 0.1259]], "relaxed_in": "r²SCAN+rVV10", "starting_structure": "a calculated one from the Alexandria database"}, "ground_state": {"method": "r²SCAN+rVV10", "program": "dft", "energy_above_hull_meV_per_atom": 9, "magnetic_order": "none"}, "notes_on_the_results": {"notes": ["The electrons' response keeps r²SCAN's own gap, which is about 1.7 eV on its k-mesh, though a mesh can miss the band edges. The cell is clamped, as above its acoustic resonances, so the part that a piezoelectric strain adds is left out.", "The product n³r is largest for about the same light and field as r.", "The ratio of n³r to the clamped permittivity along the field is largest for about the same light and field as r."]}, "run_times": {"this_property": ["r²SCAN DFPT Raman tensors and χ⁽²⁾ with their ground state (8 atoms, 4×4×4 k-mesh, 7×7×7 k-mesh for the density and further k-points of its own for the field's response): 5.3 min on 16 vCPUs (AMD EPYC).", "r²SCAN+rVV10 finite-difference Γ-point phonons with their ground state (8 atoms, 75 k-points): 39 s on 16 vCPUs (AMD EPYC).", "r²SCAN DFPT permittivity and Born charges with their ground state (8 atoms, 75 k-points, 7×7×7 k-mesh for the density and further k-points of its own for the field's response): 47 s on 16 vCPUs (AMD EPYC).", "Together these used 1.8 vCPU-hours."]}}